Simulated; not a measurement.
{"formula": "MgNi3In2", "space_group": "P6/mmm", "property": "orbital make-up of the electronic states", "method": {"name": "r²SCAN, with Löwdin's projections of the states", "program": "our DFT code", "known_error": "In our tests on 61 crystals, our DFT code and VASP agreed within 0.05 eV on a centre and 1 point on a share nine times in ten, but another choice of orbitals often changes a share by 10 to 60% of itself, and typically moves a centre by 0.1 eV, or by 0.3 for an early metal's d and 0.7 for a metal's p."}, "notes": ["Our DFT code projects the states on free atoms' orbitals, made orthogonal by Löwdin's method, and our own script averages over energy, so counts and shares are approximate.", "A shell's centre is the mean energy of the middle 80% of its filled states, over all its element's atoms, and its marks are the means around their 10% and 90% points. Its count includes its share of the bonds, so a formally empty shell has one too.", "Energies are from the Fermi level, and states are counted down to −12 eV, or −17 for In 5s and In 5p. A shell may have gaps between its marks, so its centre is a mean and needn't be a level. Weight in a distant band can pull a mark far out, and the centre too.", "Densities of states are of both spins, and are converged to about 5%, except beside narrow peaks and in dips. Those at the Fermi level are averaged over about 0.1 eV, so beside a steep edge they take in its tail.", "The rest of the states lies in shells that aren't named, such as most elements' outer s, or in no orbital, as between the atoms. Most metals' empty p shells aren't projected on, so their neighbours' counts and shares take in part of that weight.", "These states are calculated without spin–orbit coupling, which would split In 5p."], "structure": {"cell": {"a": 5.199, "c": 4.272}, "sites": [["Mg", "1a", 0, 0, 0], ["Ni", "3f", 0.5, 0, 0], ["In", "2d", "1/3", "2/3", 0.5]], "relaxed_in": "r²SCAN", "starting_structure": "a calculated one, made by putting other elements into a structure from the Materials Project or the Crystallography Open Database and relaxing it with the learned potential PET-OMat"}, "values": {"filled_shells": {"Ni 3d": {"electrons_per_atom": 9.0, "centre_eV": -1.63, "lower_mark_eV": -2.9, "upper_mark_eV": -0.7}, "In 5s": {"electrons_per_atom": 1.2, "centre_eV": -5.97, "lower_mark_eV": -8.6, "upper_mark_eV": -2.0}, "In 5p": {"electrons_per_atom": 2.5, "centre_eV": -3.31, "lower_mark_eV": -6.8, "upper_mark_eV": -0.6}}, "states_at_the_fermi_level_per_eV_per_atom": 0.44, "mean_states_per_eV_per_atom_in_ranges_from_the_fermi_level": {"−1.5 to 0 eV": 1.53, "−0.3 to 0 eV": 0.64, "0 to 0.3 eV": 0.35, "0 to 1.5 eV": 0.35}, "shares_at_the_fermi_level_percent": {"Ni 3d": 52, "In 5p": 32, "In 5s": 3, "the rest": 13}, "states_at_the_fermi_level_per_eV_per_atom_of_its_element": {"Ni 3d": 0.46, "In 5s": 0.037, "In 5p": 0.42}}, "ground_state": {"method": "r²SCAN", "program": "our DFT code", "energy_above_hull_meV_per_atom": 46, "magnetic_order": "none"}, "notes_on_the_results": {"notes": ["Within 1.5 eV of the Fermi level the density of states, per eV and atom and averaged over about 0.1 eV, is highest (2.79) at −0.90 eV. It stays above half of that from −2.38 to −0.73 eV, which reaches beyond those 1.5 eV. Within 1.5 eV of the Fermi level it is lowest (0.22) at +1.35 eV."]}, "run_times": {"this_property": ["Our DFT code, r²SCAN single point with density of states (6 atoms, 8×8×8 k-mesh, 15×15×15 k-mesh for the density of states): 67 s on 4 vCPUs (Intel Xeon)."]}}